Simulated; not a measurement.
{"material": "amorphous In₂Ti₂O₇ on Ge₇Sn", "family": "amorphous insulators on silicon, germanium and other cubic channels", "design": {"channel": "Ge7Sn", "host": "In", "guest": "Ti", "share": 0.5, "nitrogen": 0}, "what": "one cell of amorphous In₂Ti₂O₇", "formula": "In20Ti20O70", "method": "Quenched from the melt with the learned potential PET-MAD, which also gave the vibrations, and relaxed with its cell in r²SCAN (our DFT code). The gap with vibrations is from one snapshot, so its difference from the gap at rest is noisy. A gap is at Γ. It passes over one filled level for every 20 anions, and up to as many empty ones that are spread over fewer than ten atoms. The optical permittivity is from r²SCAN in VASP.", "check_against_measurements": {"summary": "This method failed its check, against internal photoemission from one group on 12 channels and photoemission from seven groups on silicon. Between channels, a change in the insulator's conduction edge over the channel's valence edge was 0.68 eV off (root mean square), where 0.5 was allowed and predicting no change gives 0.70. A change of insulator was 0.69 eV off for electrons, against 0.64, and 0.87 for holes, against 0.92. Without silica, both were about twice as far off as predicting no change. Against internal photoemission, the conduction edges of insulators other than silica lay 0.5 eV too low on silicon, on average, and 0.5 eV too high on germanium. Barriers for holes were 0.7 eV too high on average, and Al₂O₃'s and HfO₂'s on silicon 0.9 to 2.3 eV too high. Nine of the alloy channels weren't compared, SiGe among them. The channel's gap, which the barrier for electrons subtracts, is unchecked, as are the density, the permittivity and the bonds.", "properties": {}}, "caveats": ["By our own rule, a cell is partly crystallised if its cations' strongest Bragg peak is over half a perfect crystal's. Glassy ones have 0.15 to 0.4 of it, and some lie between.", "The hybrid's gaps of these glasses can miss those of real films by about 2 eV either way. Silica's is 9.9 eV against a measured 8.9 (Afanas'ev and Stesmans, 2000)."], "quench_ps": 15.0, "partly_crystallised": false, "density_g_cm3": 5.058, "optical_permittivity_zz": 4.57, "gap_ev": {"r2scan": 3.074, "hse06": 4.121, "dielectric_dependent_pbe0": 4.571, "dielectric_dependent_pbe0_with_vibrations": 4.402}, "cations": {"In": {"anions_around": 5.45, "median_bond_angstrom": 2.134}, "Ti": {"anions_around": 5.6, "median_bond_angstrom": 1.934}}, "largest_force_left_ev_angstrom": 0.04, "structure_from_learned_potential": {"lattice_angstrom": [[11.279, 0.0, 0.0], [0.0, 11.279, 0.0], [0.0, 0.0, 11.279]], "sites_fractional": [["In", 0.1775, 0.146, 0.8288], ["O", 0.3935, 0.0389, 0.4198], ["O", 0.3817, 0.8592, 0.9833], ["Ti", 0.7464, 0.416, 0.1214], ["O", 0.9607, 0.6272, 0.7255], ["Ti", 0.0399, 0.2501, 0.4472], ["O", 0.297, 0.2816, 0.7855], ["O", 0.7748, 0.0313, 0.6668], ["Ti", 0.5249, 0.821, 0.6956], ["O", 0.1144, 0.3096, 0.5913], ["O", 0.6794, 0.4794, 0.9846], ["O", 0.8121, 0.5545, 0.2157], ["O", 0.5465, 0.1376, 0.6633], ["Ti", 0.5353, 0.5641, 0.7927], ["O", 0.7686, 0.0561, 0.9222], ["In", 0.9835, 0.5158, 0.268], ["O", 0.3733, 0.3424, 0.0231], ["Ti", 0.7543, 0.4013, 0.855], ["O", 0.8808, 0.4343, 0.5856], ["O", 0.6497, 0.7562, 0.08], ["Ti", 0.4866, 0.0079, 0.2876], ["O", 0.189, 0.4737, 0.77], ["O", 0.3815, 0.8957, 0.6923], ["Ti", 0.8965, 0.5872, 0.5794], ["O", 0.0291, 0.3651, 0.3464], ["In", 0.7942, 0.6958, 0.8256], ["O", 0.4809, 0.849, 0.2515], ["In", 0.2812, 0.6218, 0.7018], ["O", 0.2552, 0.6399, 0.3669], ["Ti", 0.2616, 0.9674, 0.0569], ["O", 0.926, 0.1854, 0.55], ["O", 0.2074, 0.0519, 0.6465], ["Ti", 0.2574, 0.4092, 0.9178], ["In", 0.402, 0.5385, 0.4194], ["Ti", 0.1433, 0.7112, 0.4418], ["O", 0.0209, 0.9099, 0.6175], ["In", 0.9292, 0.295, 0.6936], ["In", 0.9465, 0.0084, 0.9065], ["O", 0.6722, 0.2222, 0.4579], ["O", 0.767, 0.6047, 0.4578], ["O", 0.6088, 0.5192, 0.203], ["O", 0.8989, 0.6615, 0.9736], ["In", 0.4441, 0.1711, 0.0439], ["O", 0.9278, 0.8884, 0.131], ["O", 0.4625, 0.6622, 0.6762], ["Ti", 0.6755, 0.5065, 0.3584], ["In", 0.5848, 0.3115, 0.5979], ["O", 0.9744, 0.1444, 0.0399], ["O", 0.7932, 0.7387, 0.6267], ["O", 0.5872, 0.839, 0.5512], ["In", 0.3094, 0.6862, 0.9999], ["In", 0.9454, 0.0647, 0.1975], ["O", 0.5843, 0.185, 0.908], ["In", 0.4525, 0.4457, 0.1469], ["O", 0.4002, 0.5558, 0.8877], ["O", 0.9579, 0.0883, 0.3733], ["In", 0.7836, 0.0785, 0.4775], ["O", 0.1725, 0.163, 0.4021], ["O", 0.792, 0.2911, 0.9888], ["O", 0.1264, 0.9682, 0.8873], ["O", 0.0129, 0.6107, 0.4623], ["Ti", 0.9712, 0.2998, 0.9896], ["Ti", 0.0812, 0.838, 0.1961], ["O", 0.4235, 0.632, 0.1392], ["O", 0.1963, 0.7201, 0.8357], ["O", 0.638, 0.0404, 0.3365], ["O", 0.9381, 0.3982, 0.1115], ["O", 0.7415, 0.3631, 0.2977], ["Ti", 0.7089, 0.7686, 0.4566], ["In", 0.3893, 0.0654, 0.6026], ["O", 0.3558, 0.4022, 0.3], ["O", 0.7732, 0.1452, 0.1884], ["O", 0.7338, 0.2785, 0.7413], ["O", 0.8165, 0.8952, 0.4746], ["O", 0.5172, 0.4247, 0.7245], ["Ti", 0.5526, 0.7129, 0.2169], ["O", 0.9229, 0.4127, 0.8554], ["In", 0.3411, 0.231, 0.3694], ["In", 0.0484, 0.5911, 0.8826], ["O", 0.3044, 0.0923, 0.9524], ["In", 0.8287, 0.7265, 0.1401], ["O", 0.1176, 0.8604, 0.3655], ["In", 0.1829, 0.8775, 0.7312], ["O", 0.5786, 0.037, 0.0844], ["O", 0.2041, 0.7486, 0.5871], ["O", 0.3703, 0.26, 0.5522], ["O", 0.5839, 0.9531, 0.8034], ["Ti", 0.8625, 0.8902, 0.6483], ["O", 0.7135, 0.5352, 0.7689], ["O", 0.3076, 0.4933, 0.57], ["Ti", 0.6997, 0.1497, 0.0337], ["O", 0.5666, 0.4351, 0.4569], ["O", 0.8768, 0.8658, 0.8109], ["O", 0.9942, 0.1753, 0.8165], ["O", 0.1264, 0.9979, 0.1599], ["Ti", 0.6543, 0.0983, 0.7803], ["O", 0.0189, 0.6868, 0.222], ["O", 0.6148, 0.2939, 0.1273], ["In", 0.5634, 0.8794, 0.9757], ["O", 0.1959, 0.8018, 0.0938], ["O", 0.486, 0.1908, 0.2614], ["In", 0.1014, 0.0064, 0.4808], ["O", 0.1858, 0.5357, 0.0001], ["O", 0.5487, 0.6467, 0.3764], ["O", 0.358, 0.0348, 0.1657], ["Ti", 0.2596, 0.3538, 0.6434], ["O", 0.1349, 0.3108, 0.9574], ["O", 0.6047, 0.7332, 0.8314], ["Ti", 0.6523, 0.2129, 0.2885], ["O", 0.7149, 0.7704, 0.2959]]}, "structure_after_r2scan": {"lattice_angstrom": [[11.119, -0.143, -0.046], [-0.143, 11.508, -0.233], [-0.046, -0.233, 11.227]], "sites_fractional": [["In", 0.1834, 0.1477, 0.8277], ["O", 0.3925, 0.0418, 0.4178], ["O", 0.3798, 0.8584, 0.9776], ["Ti", 0.7556, 0.4081, 0.1239], ["O", 0.963, 0.6325, 0.728], ["Ti", 0.0367, 0.2456, 0.4427], ["O", 0.2998, 0.2848, 0.787], ["O", 0.7752, 0.0365, 0.6668], ["Ti", 0.5127, 0.8189, 0.6993], ["O", 0.1137, 0.3019, 0.5934], ["O", 0.6943, 0.4781, 0.9966], ["O", 0.8231, 0.5527, 0.2138], ["O", 0.5476, 0.1386, 0.6617], ["Ti", 0.5252, 0.5667, 0.79], ["O", 0.7677, 0.0581, 0.9166], ["In", 0.9912, 0.5109, 0.2761], ["O", 0.3774, 0.3422, 0.0228], ["Ti", 0.761, 0.4082, 0.8589], ["O", 0.8779, 0.4422, 0.5955], ["O", 0.64, 0.7579, 0.0833], ["Ti", 0.4818, 0.0084, 0.2852], ["O", 0.1974, 0.4713, 0.769], ["O", 0.3722, 0.897, 0.6851], ["Ti", 0.9032, 0.5886, 0.5767], ["O", 0.0343, 0.3586, 0.3463], ["In", 0.7946, 0.6994, 0.8192], ["O", 0.4799, 0.8506, 0.261], ["In", 0.254, 0.6225, 0.6814], ["O", 0.2761, 0.6468, 0.3752], ["Ti", 0.2577, 0.9647, 0.049], ["O", 0.9062, 0.2049, 0.5371], ["O", 0.208, 0.0556, 0.6458], ["Ti", 0.2638, 0.4105, 0.916], ["In", 0.4089, 0.536, 0.4295], ["Ti", 0.1453, 0.7087, 0.4206], ["O", 0.0139, 0.9242, 0.6154], ["In", 0.9306, 0.3007, 0.6918], ["In", 0.9449, 0.0195, 0.8867], ["O", 0.666, 0.2236, 0.4573], ["O", 0.7749, 0.6028, 0.4531], ["O", 0.6076, 0.5145, 0.2071], ["O", 0.897, 0.6671, 0.9724], ["In", 0.447, 0.175, 0.0502], ["O", 0.926, 0.8717, 0.1567], ["O", 0.4417, 0.6625, 0.6833], ["Ti", 0.6777, 0.5021, 0.3577], ["In", 0.5831, 0.3127, 0.6003], ["O", 0.9768, 0.1413, 0.0388], ["O", 0.7961, 0.7356, 0.6211], ["O", 0.5839, 0.8295, 0.5608], ["In", 0.3105, 0.6874, 0.9965], ["In", 0.9494, 0.0567, 0.1953], ["O", 0.5837, 0.1808, 0.9111], ["In", 0.4403, 0.459, 0.1475], ["O", 0.4108, 0.5502, 0.9047], ["O", 0.9593, 0.0787, 0.3764], ["In", 0.7767, 0.0765, 0.4757], ["O", 0.1733, 0.1625, 0.3979], ["O", 0.7972, 0.289, 0.9834], ["O", 0.125, 0.9723, 0.8804], ["O", 0.0235, 0.5954, 0.4615], ["Ti", 0.9763, 0.295, 0.9914], ["Ti", 0.0846, 0.8335, 0.1987], ["O", 0.4173, 0.638, 0.1469], ["O", 0.1945, 0.7188, 0.8312], ["O", 0.6395, 0.0439, 0.3317], ["O", 0.9448, 0.3928, 0.1173], ["O", 0.7473, 0.3642, 0.3014], ["Ti", 0.702, 0.7556, 0.4601], ["In", 0.3896, 0.0637, 0.6014], ["O", 0.3554, 0.4031, 0.3017], ["O", 0.7832, 0.1474, 0.1905], ["O", 0.73, 0.2884, 0.7434], ["O", 0.8008, 0.8935, 0.476], ["O", 0.4987, 0.4311, 0.7131], ["Ti", 0.5502, 0.7175, 0.2258], ["O", 0.9315, 0.4172, 0.8598], ["In", 0.342, 0.2359, 0.3685], ["In", 0.0471, 0.5904, 0.8858], ["O", 0.3049, 0.0939, 0.9557], ["In", 0.8183, 0.7176, 0.1371], ["O", 0.1349, 0.8645, 0.3636], ["In", 0.178, 0.8759, 0.7268], ["O", 0.5835, 0.0377, 0.0844], ["O", 0.1815, 0.7522, 0.5798], ["O", 0.376, 0.2619, 0.552], ["O", 0.5759, 0.9541, 0.8032], ["Ti", 0.856, 0.8946, 0.6417], ["O", 0.7029, 0.5357, 0.7808], ["O", 0.2923, 0.4872, 0.5601], ["Ti", 0.705, 0.1491, 0.0366], ["O", 0.5696, 0.4374, 0.4601], ["O", 0.8696, 0.8688, 0.806], ["O", 0.9965, 0.1828, 0.8123], ["O", 0.126, 0.9924, 0.1572], ["Ti", 0.6495, 0.0957, 0.7821], ["O", 0.0563, 0.6802, 0.2492], ["O", 0.6246, 0.2849, 0.1275], ["In", 0.565, 0.8806, 0.9761], ["O", 0.1886, 0.8016, 0.0805], ["O", 0.4852, 0.1906, 0.2586], ["In", 0.1089, 0.007, 0.4773], ["O", 0.1874, 0.5372, 0.9973], ["O", 0.5529, 0.6518, 0.3869], ["O", 0.3594, 0.0276, 0.1621], ["Ti", 0.2632, 0.3525, 0.643], ["O", 0.1399, 0.3122, 0.9593], ["O", 0.6019, 0.7373, 0.8281], ["Ti", 0.6555, 0.2129, 0.29], ["O", 0.7152, 0.7599, 0.2961]]}, "run_times": ["r²SCAN and HSE06 on the channel's crystal in our DFT code (8 atoms): 55 s on 16 vCPUs (Intel Xeon).", "melt, quench and vibrations of the glass with PET-MAD, 6 runs (110 atoms): 2,303 to 4,123 s each on 4 vCPUs (AMD EPYC).", "r²SCAN relaxation of the glass in our DFT code, 6 runs (110 atoms): 194 to 642 s each on 16 vCPUs (AMD EPYC).", "levels of the glass in our DFT code, once with HSE06 and twice with dielectric-dependent PBE0, 6 runs (110 atoms): 297 to 494 s each on 16 vCPUs (AMD EPYC).", "melt and quench of the insulator on the channel with PET-MAD, 10 runs (247 atoms): 1,132 to 3,773 s each on 16 vCPUs (AMD EPYC).", "r²SCAN relaxation of the stack in our DFT code, 10 runs (247 atoms): 368 to 1,317 s each on 16 vCPUs (AMD EPYC, Intel Xeon)."]}